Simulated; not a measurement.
{"formula": "C7H3N2NaO6", "space_group": "P3_121", "property": "Raman spectrum", "method": {"name": "harmonic modes at Γ, from force constants by displacements in r²SCAN+rVV10, and Born charges and Raman tensors by perturbation theory in r²SCAN, with Placzek's formula for a powder's areas at 532 nm and 300 K, off resonance", "program": "The DFT code, with our own scripts for the modes, their symmetries and their areas", "known_error": "In our tests on 40 insulators, half of 110 measured Raman lines were met within 1.4%, and nine in ten within 7%; the line of largest area was the one that is measured strongest in 8 of 10 crystals (whose spectra we took from memory), and no efficiency was set against a measured one."}, "notes": ["Strongest means of largest area. Widths aren't calculated, and a narrow line may stand taller.", "Only a few kinds of bond are examined in naming a mode's motion, so it may also stretch others.", "Polar modes are given at their transverse frequencies, with only the Raman area that is scattered within about 15 cm⁻¹ of those. Their longitudinal and oblique waves scatter at other frequencies, and are left out of the lines, the total and the shares.", "Stability away from Γ wasn't calculated.", "The remaining notes are on the crystal's structure and ground state.", "The gap in r²SCAN+rVV10 is typically 20 to 30% too narrow, by our tests."], "caution": "Some of these results are doubtful; see the notes after them.", "structure": {"cell": {"a": 10.642, "c": 6.269}, "sites": [["Na", "3a", 0.1285, 0, "1/3"], ["C", "3b", 0.2, 0, "5/6"], ["C", "3b", 0.3421, 0, "5/6"], ["C", "3b", 0.6066, 0, "5/6"], ["C", "6c", 0.0723, 0.574, 0.3212], ["C", "6c", 0.0732, 0.4443, 0.325], ["O", "6c", 0.0667, 0.1801, 0.316], ["O", "6c", 0.1664, 0.8034, 0.4636], ["O", "6c", 0.1914, 0.6442, 0.6445], ["N", "6c", 0.1491, 0.6813, 0.4882], ["H", "3b", 0.708, 0, "5/6"], ["H", "6c", 0.1307, 0.4228, 0.4488]], "relaxed_in": "r²SCAN+rVV10", "starting_structure": "a measured one from the Crystallography Open Database"}, "values": {"lines_allowed_by_symmetry": 82, "strongest_line_cm-1": 68, "strongest_line_percent_of_area": 18, "strongest_line_efficiency_1e-9_per_cm_per_sr": 240, "total_efficiency_1e-9_per_cm_per_sr": 1300, "lines": [{"frequency_cm-1": 47, "symmetry": "E", "area_percent_of_strongest": null, "kinetic_energy_and_motion": "O 70%, N 17%; turns C₇H₃O₆N₂ groups"}, {"frequency_cm-1": 49, "symmetry": "A1", "area_percent_of_strongest": null, "kinetic_energy_and_motion": "O 74%, N 19%; turns C₇H₃O₆N₂ groups"}, {"frequency_cm-1": 55, "symmetry": "E", "area_percent_of_strongest": 10, "kinetic_energy_and_motion": "O 64%, C 16%"}, {"frequency_cm-1": 68, "symmetry": "E", "area_percent_of_strongest": 100, "kinetic_energy_and_motion": "O 62%, C 16%, N 16%; turns C₇H₃O₆N₂ groups"}, {"frequency_cm-1": 87, "symmetry": "E", "area_percent_of_strongest": 7, "kinetic_energy_and_motion": "O 58%, C 22%, Na 15%"}, {"frequency_cm-1": 88, "symmetry": "A1", "area_percent_of_strongest": 8, "kinetic_energy_and_motion": "O 69%, C 19%; shifts C₇H₃O₆N₂ groups"}, {"frequency_cm-1": 90, "symmetry": "E", "area_percent_of_strongest": 3, "kinetic_energy_and_motion": "O 69%, C 22%"}, {"frequency_cm-1": 97, "symmetry": "E", "area_percent_of_strongest": 22, "kinetic_energy_and_motion": "O 81%; bends C₇H₃O₆N₂ groups"}, {"frequency_cm-1": 109, "symmetry": "A1", "area_percent_of_strongest": "<1", "kinetic_energy_and_motion": "O 71%, C 17%; bends C₇H₃O₆N₂ groups"}, {"frequency_cm-1": 113, "symmetry": "E", "area_percent_of_strongest": 14, "kinetic_energy_and_motion": "C 48%, O 46%; bends C₇H₃O₆N₂ groups"}, {"frequency_cm-1": 140, "symmetry": "E", "area_percent_of_strongest": 2, "kinetic_energy_and_motion": "O 48%, Na 27%, C 21%; bends C₇H₃O₆N₂ groups"}, {"frequency_cm-1": 163, "symmetry": "E", "area_percent_of_strongest": 7, "kinetic_energy_and_motion": "O 64%, C 22%; bends C₇H₃O₆N₂ groups"}, {"frequency_cm-1": 171, "symmetry": "A1", "area_percent_of_strongest": 17, "kinetic_energy_and_motion": "O 68%, Na 19%; bends C₇H₃O₆N₂ groups"}, {"frequency_cm-1": 174, "symmetry": "E", "area_percent_of_strongest": 5, "kinetic_energy_and_motion": "O 69%, Na 20%; bends C₇H₃O₆N₂ groups"}, {"frequency_cm-1": 184, "symmetry": "A1", "area_percent_of_strongest": "<1", "kinetic_energy_and_motion": "O 76%, C 17%; bends C₇H₃O₆N₂ groups"}, {"frequency_cm-1": 187, "symmetry": "E", "area_percent_of_strongest": 13, "kinetic_energy_and_motion": "O 67%, C 22%; bends C₇H₃O₆N₂ groups"}, {"frequency_cm-1": 194, "symmetry": "E", "area_percent_of_strongest": "<1", "kinetic_energy_and_motion": "Na 42%, O 29%, C 24%"}, {"frequency_cm-1": 206, "symmetry": "E", "area_percent_of_strongest": 10, "kinetic_energy_and_motion": "C 46%, O 24%, Na 20%; bends C₇H₃O₆N₂ groups"}, {"frequency_cm-1": 207, "symmetry": "A1", "area_percent_of_strongest": 11, "kinetic_energy_and_motion": "C 63%, O 17%; bends C₇H₃O₆N₂ groups"}, {"frequency_cm-1": 209, "symmetry": "E", "area_percent_of_strongest": "<1", "kinetic_energy_and_motion": "C 34%, Na 34%, O 26%; bends C₇H₃O₆N₂ groups"}, {"frequency_cm-1": 217, "symmetry": "E", "area_percent_of_strongest": 4, "kinetic_energy_and_motion": "O 32%, C 31%, Na 31%; bends C₇H₃O₆N₂ groups"}, {"frequency_cm-1": 225, "symmetry": "A1", "area_percent_of_strongest": 1, "kinetic_energy_and_motion": "Na 62%, O 34%"}, {"frequency_cm-1": 282, "symmetry": "E", "area_percent_of_strongest": "<1", "kinetic_energy_and_motion": "Na 62%, O 32%"}, {"frequency_cm-1": 333, "symmetry": "E", "area_percent_of_strongest": "<1", "kinetic_energy_and_motion": "O 61%, C 29%; bends C₇H₃O₆N₂ groups"}, {"frequency_cm-1": 352, "symmetry": "E", "area_percent_of_strongest": 1, "kinetic_energy_and_motion": "O 73%, N 17%; bends C₇H₃O₆N₂ groups"}, {"frequency_cm-1": 353, "symmetry": "A1", "area_percent_of_strongest": 7, "kinetic_energy_and_motion": "O 73%, N 17%; bends C₇H₃O₆N₂ groups"}, {"frequency_cm-1": 384, "symmetry": "E", "area_percent_of_strongest": 1, "kinetic_energy_and_motion": "O 63%, C 27%; bends C₇H₃O₆N₂ groups"}, {"frequency_cm-1": 385, "symmetry": "A1", "area_percent_of_strongest": 1, "kinetic_energy_and_motion": "O 64%, C 27%; bends C₇H₃O₆N₂ groups"}, {"frequency_cm-1": 391, "symmetry": "E", "area_percent_of_strongest": 4, "kinetic_energy_and_motion": "O 56%, C 30%; bends C₇H₃O₆N₂ groups"}, {"frequency_cm-1": 462, "symmetry": "A1", "area_percent_of_strongest": "<1", "kinetic_energy_and_motion": "C 65%; bends C₇H₃O₆N₂ groups"}, {"frequency_cm-1": 463, "symmetry": "E", "area_percent_of_strongest": "<1", "kinetic_energy_and_motion": "C 65%; bends C₇H₃O₆N₂ groups"}, {"frequency_cm-1": 465, "symmetry": "E", "area_percent_of_strongest": "<1", "kinetic_energy_and_motion": "C 74%; bends C₇H₃O₆N₂ groups"}, {"frequency_cm-1": 540, "symmetry": "E", "area_percent_of_strongest": "<1", "kinetic_energy_and_motion": "O 51%, C 42%; bends C₇H₃O₆N₂ groups"}, {"frequency_cm-1": 546, "symmetry": "E", "area_percent_of_strongest": "<1", "kinetic_energy_and_motion": "O 45%, C 39%; bends C₇H₃O₆N₂ groups"}, {"frequency_cm-1": 547, "symmetry": "A1", "area_percent_of_strongest": "<1", "kinetic_energy_and_motion": "O 45%, C 38%; bends C₇H₃O₆N₂ groups"}, {"frequency_cm-1": 623, "symmetry": "E", "area_percent_of_strongest": "<1", "kinetic_energy_and_motion": "C 52%, O 28%; bends C₇H₃O₆N₂ groups"}, {"frequency_cm-1": 650, "symmetry": "E", "area_percent_of_strongest": "<1", "kinetic_energy_and_motion": "C 58%, H 34%; bends C₇H₃O₆N₂ groups"}, {"frequency_cm-1": 722, "symmetry": "E", "area_percent_of_strongest": 1, "kinetic_energy_and_motion": "C 52%, O 45%; bends C₇H₃O₆N₂ groups"}, {"frequency_cm-1": 729, "symmetry": "A1", "area_percent_of_strongest": 1, "kinetic_energy_and_motion": "C 52%, O 45%; bends C₇H₃O₆N₂ groups"}, {"frequency_cm-1": 730, "symmetry": "E", "area_percent_of_strongest": "<1", "kinetic_energy_and_motion": "N 53%, C 19%, O 15%; bends C₇H₃O₆N₂ groups"}, {"frequency_cm-1": 744, "symmetry": "E", "area_percent_of_strongest": "<1", "kinetic_energy_and_motion": "C 47%, O 40%; bends C₇H₃O₆N₂ groups"}, {"frequency_cm-1": 779, "symmetry": "A1", "area_percent_of_strongest": "<1", "kinetic_energy_and_motion": "N 63%, C 22%; bends C₇H₃O₆N₂ groups"}, {"frequency_cm-1": 780, "symmetry": "E", "area_percent_of_strongest": "<1", "kinetic_energy_and_motion": "N 63%, C 22%; bends C₇H₃O₆N₂ groups"}, {"frequency_cm-1": 801, "symmetry": "E", "area_percent_of_strongest": 1, "kinetic_energy_and_motion": "C 71%; bends C₇H₃O₆N₂ groups"}, {"frequency_cm-1": 829, "symmetry": "A1", "area_percent_of_strongest": 7, "kinetic_energy_and_motion": "O 67%, C 18%, N 15%; bends C₇H₃O₆N₂ groups"}, {"frequency_cm-1": 830, "symmetry": "E", "area_percent_of_strongest": "<1", "kinetic_energy_and_motion": "O 67%, C 18%, N 15%; bends C₇H₃O₆N₂ groups"}, {"frequency_cm-1": 904, "symmetry": "E", "area_percent_of_strongest": "<1", "kinetic_energy_and_motion": "H 53%, C 39%; bends C₇H₃O₆N₂ groups"}, {"frequency_cm-1": 937, "symmetry": "E", "area_percent_of_strongest": 1, "kinetic_energy_and_motion": "C 51%, O 39%"}, {"frequency_cm-1": 938, "symmetry": "A1", "area_percent_of_strongest": 2, "kinetic_energy_and_motion": "C 51%, O 39%"}, {"frequency_cm-1": 939, "symmetry": "E", "area_percent_of_strongest": 2, "kinetic_energy_and_motion": "C 40%, O 39%, N 17%; stretches C–N"}, {"frequency_cm-1": 952, "symmetry": "E", "area_percent_of_strongest": "<1", "kinetic_energy_and_motion": "H 52%, C 44%; bends C₇H₃O₆N₂ groups"}, {"frequency_cm-1": 971, "symmetry": "E", "area_percent_of_strongest": "<1", "kinetic_energy_and_motion": "H 70%, C 29%; bends C₇H₃O₆N₂ groups"}, {"frequency_cm-1": 972, "symmetry": "A1", "area_percent_of_strongest": "<1", "kinetic_energy_and_motion": "H 70%, C 29%; bends C₇H₃O₆N₂ groups"}, {"frequency_cm-1": 1020, "symmetry": "A1", "area_percent_of_strongest": 26, "kinetic_energy_and_motion": "C 91%"}, {"frequency_cm-1": 1021, "symmetry": "E", "area_percent_of_strongest": "<1", "kinetic_energy_and_motion": "C 91%"}, {"frequency_cm-1": 1101, "symmetry": "E", "area_percent_of_strongest": "<1", "kinetic_energy_and_motion": "H 70%, C 27%; bends C₇H₃O₆N₂ groups"}, {"frequency_cm-1": 1104, "symmetry": "A1", "area_percent_of_strongest": 1, "kinetic_energy_and_motion": "H 70%, C 26%; bends C₇H₃O₆N₂ groups"}, {"frequency_cm-1": 1105, "symmetry": "E", "area_percent_of_strongest": 1, "kinetic_energy_and_motion": "H 68%, C 28%; bends C₇H₃O₆N₂ groups"}, {"frequency_cm-1": 1204, "symmetry": "A1", "area_percent_of_strongest": 18, "kinetic_energy_and_motion": "C 85%; stretches C–C"}, {"frequency_cm-1": 1205, "symmetry": "E", "area_percent_of_strongest": 5, "kinetic_energy_and_motion": "C 84%; stretches C–C"}, {"frequency_cm-1": 1245, "symmetry": "E", "area_percent_of_strongest": "<1", "kinetic_energy_and_motion": "H 80%, C 20%; bends C₇H₃O₆N₂ groups"}, {"frequency_cm-1": 1340, "symmetry": "E", "area_percent_of_strongest": 23, "kinetic_energy_and_motion": "N 51%, O 46%; stretches N–O symmetrically"}, {"frequency_cm-1": 1357, "symmetry": "A1", "area_percent_of_strongest": 82, "kinetic_energy_and_motion": "N 50%, O 46%; stretches N–O symmetrically"}, {"frequency_cm-1": 1363, "symmetry": "E", "area_percent_of_strongest": 15, "kinetic_energy_and_motion": "O 46%, N 46%; stretches N–O symmetrically"}, {"frequency_cm-1": 1400, "symmetry": "E", "area_percent_of_strongest": 7, "kinetic_energy_and_motion": "C 52%, O 39%; stretches C–O symmetrically"}, {"frequency_cm-1": 1407, "symmetry": "A1", "area_percent_of_strongest": 53, "kinetic_energy_and_motion": "C 57%, O 39%; stretches C–O symmetrically"}, {"frequency_cm-1": 1412, "symmetry": "E", "area_percent_of_strongest": 1, "kinetic_energy_and_motion": "C 95%; stretches C–C antisymmetrically"}, {"frequency_cm-1": 1445, "symmetry": "E", "area_percent_of_strongest": "<1", "kinetic_energy_and_motion": "C 72%, H 21%; stretches C–C"}, {"frequency_cm-1": 1470, "symmetry": "E", "area_percent_of_strongest": "<1", "kinetic_energy_and_motion": "C 74%, H 16%; stretches C–C"}, {"frequency_cm-1": 1470, "symmetry": "A1", "area_percent_of_strongest": "<1", "kinetic_energy_and_motion": "C 73%, H 17%; stretches C–C"}, {"frequency_cm-1": 1549, "symmetry": "E", "area_percent_of_strongest": 3, "kinetic_energy_and_motion": "N 60%, O 28%; stretches N–O antisymmetrically"}, {"frequency_cm-1": 1555, "symmetry": "E", "area_percent_of_strongest": 6, "kinetic_energy_and_motion": "N 56%, O 26%, C 15%; stretches N–O antisymmetrically"}, {"frequency_cm-1": 1557, "symmetry": "A1", "area_percent_of_strongest": 4, "kinetic_energy_and_motion": "N 56%, O 26%, C 16%; stretches N–O antisymmetrically"}, {"frequency_cm-1": 1611, "symmetry": "E", "area_percent_of_strongest": 12, "kinetic_energy_and_motion": "C 82%; stretches C–C"}, {"frequency_cm-1": 1643, "symmetry": "E", "area_percent_of_strongest": 3, "kinetic_energy_and_motion": "C 86%; stretches C–C antisymmetrically"}, {"frequency_cm-1": 1645, "symmetry": "A1", "area_percent_of_strongest": 1, "kinetic_energy_and_motion": "C 86%; stretches C–C antisymmetrically"}, {"frequency_cm-1": 1651, "symmetry": "E", "area_percent_of_strongest": "<1", "kinetic_energy_and_motion": "C 79%, O 17%; stretches C–O antisymmetrically"}, {"frequency_cm-1": 3216, "symmetry": "A1", "area_percent_of_strongest": 7, "kinetic_energy_and_motion": "H 92%; stretches C–H"}, {"frequency_cm-1": 3216, "symmetry": "E", "area_percent_of_strongest": 2, "kinetic_energy_and_motion": "H 92%; stretches C–H"}, {"frequency_cm-1": 3217, "symmetry": "E", "area_percent_of_strongest": 4, "kinetic_energy_and_motion": "H 92%; stretches C–H"}, {"frequency_cm-1": 3245, "symmetry": "E", "area_percent_of_strongest": "<1", "kinetic_energy_and_motion": "H 92%; stretches C–H"}, {"frequency_cm-1": 3246, "symmetry": "A1", "area_percent_of_strongest": 2, "kinetic_energy_and_motion": "H 92%; stretches C–H"}], "optical_modes_by_where_symmetry_allows_them": {"Raman": "26A1", "infrared": "30A2", "Raman and infrared": "56E"}, "mean_electronic_permittivity": 2.8}, "ground_state": {"method": "r²SCAN+rVV10", "program": "dft", "energy_above_hull_meV_per_atom": 509, "magnetic_order": "none"}, "notes_on_the_results": {"notes": ["Its lines under 50 cm⁻¹ aren't counted among the strongest, in the shares or in the efficiencies. They lie close to the laser's own line, and their areas go nearly as the inverse square of an unsure frequency. As calculated, and in percent of the strongest line above 50 cm⁻¹, those areas are 17 at 47 and 310 at 49 cm⁻¹.", "The line at 1357 cm⁻¹ is 82% as strong as the strongest, so a small error could make them change places.", "For the three strongest lines above 50 cm⁻¹, the sites with at least 15% of the kinetic energy are: O2 (38%), O3 (20%) and N (16%) in the E line at 68 cm⁻¹; N (50%), O2 (23%) and O3 (21%) in the A1 line at 1357 cm⁻¹; C1 (50%) and O1 (38%) in the A1 line at 1407 cm⁻¹. An element's sites are numbered in the structure's order.", "With a least direct gap of only 2.28 eV in r²SCAN+rVV10, the Raman strengths are rough, and in our test a gap of 1.2 eV gave ZnO the wrong strongest line. They grow fast as a gap narrows, so any error in the gap shows in them, and a laser of 2.33 eV that is near the real gap, or above it, gives other strengths, by resonance."]}, "run_times": {"this_property": ["r²SCAN+rVV10 finite-difference Γ-point phonons with their ground state (57 atoms, 36 k-points): 21 min on 16 vCPUs (Intel Xeon).", "r²SCAN DFPT permittivity and Born charges with their ground state (57 atoms, 36 k-points, further k-points of its own for the field's response): 30 s on 16 vCPUs (Intel Xeon).", "r²SCAN DFPT Raman tensors and χ⁽²⁾ with their ground state (57 atoms, 36 k-points, further k-points of its own for the field's response): 4.2 min on 16 vCPUs (Intel Xeon).", "Together these used 6.8 vCPU-hours."]}}